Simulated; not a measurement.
{"formula": "Ba4Sb2O", "space_group": "I4/mmm", "property": "shifts of the vibrations at Γ with pressure", "method": {"name": "harmonic modes at Γ, from force constants by displacements in r²SCAN+rVV10, in cells with 2% less and more volume, with the shape and atoms relaxed", "program": "The DFT code, with our own scripts for the modes and their slopes", "known_error": "In our tests on 14 insulators without moments, half of 62 measured slopes, all under 10 cm⁻¹ per GPa, were met within 0.4, and nine in ten within 1.1."}, "notes": ["A Grüneisen parameter is −d ln ν/d ln V, and a slope is that times the frequency over the bulk modulus, both at zero pressure and 0 K.", "A line whose frequency is imaginary or zero is given no shift.", "In our tests, two codes' Grüneisen parameters differed by up to 0.15 for lines above 170 cm⁻¹, and mostly by up to 0.4 for those from 90 to 150, and none under 90 was compared. For a line near 90 cm⁻¹ that pressure softens fast, they were −5.9 and −4.4.", "Polar modes are taken at their transverse frequencies.", "A negative frequency is an imaginary one.", "The values leave out spin–orbit coupling.", "The remaining notes are on the crystal's structure and ground state.", "Without spin–orbit coupling, a narrow gap in r²SCAN+rVV10 of a compound of Sb, Te, Hg or Tl can be too wide as well as too narrow.", "With spin–orbit coupling a gap in r²SCAN+rVV10 is usually too narrow, so it needn't be nearer the real one than the gap without."], "caution": "Some of these results are doubtful; see the notes after them.", "values": {"highest_mode_slope_cm-1_per_GPa": null, "highest_mode_gruneisen_parameter": null, "least_gruneisen_parameter_of_modes_from_50_cm-1": null, "modes": [{"frequency_cm-1": -81, "symmetry": "A2u", "allowed_in": "infrared", "gruneisen_parameter": null, "slope_cm-1_per_GPa": null, "kinetic_energy_and_motion": "O 64%, Ba 34%; stretches Ba–O"}, {"frequency_cm-1": 54, "symmetry": "Eu", "allowed_in": "infrared", "gruneisen_parameter": null, "slope_cm-1_per_GPa": null, "kinetic_energy_and_motion": "Ba 96%"}, {"frequency_cm-1": 56, "symmetry": "B2u", "allowed_in": "neither Raman nor infrared", "gruneisen_parameter": null, "slope_cm-1_per_GPa": null, "kinetic_energy_and_motion": "Ba 100%"}, {"frequency_cm-1": 57, "symmetry": "Eg", "allowed_in": "Raman", "gruneisen_parameter": null, "slope_cm-1_per_GPa": null, "kinetic_energy_and_motion": "Ba 68%, Sb 32%"}, {"frequency_cm-1": 77, "symmetry": "Eu", "allowed_in": "infrared", "gruneisen_parameter": null, "slope_cm-1_per_GPa": null, "kinetic_energy_and_motion": "Sb 64%, Ba 35%"}, {"frequency_cm-1": 81, "symmetry": "Eg", "allowed_in": "Raman", "gruneisen_parameter": null, "slope_cm-1_per_GPa": null, "kinetic_energy_and_motion": "Sb 68%, Ba 32%"}, {"frequency_cm-1": 86, "symmetry": "A1g", "allowed_in": "Raman", "gruneisen_parameter": null, "slope_cm-1_per_GPa": null, "kinetic_energy_and_motion": "Ba 98%"}, {"frequency_cm-1": 105, "symmetry": "A2u", "allowed_in": "infrared", "gruneisen_parameter": null, "slope_cm-1_per_GPa": null, "kinetic_energy_and_motion": "Sb 65%, Ba 35%"}, {"frequency_cm-1": 107, "symmetry": "Eu", "allowed_in": "infrared", "gruneisen_parameter": null, "slope_cm-1_per_GPa": null, "kinetic_energy_and_motion": "Ba 93%"}, {"frequency_cm-1": 112, "symmetry": "A1g", "allowed_in": "Raman", "gruneisen_parameter": null, "slope_cm-1_per_GPa": null, "kinetic_energy_and_motion": "Sb 98%"}, {"frequency_cm-1": 146, "symmetry": "A2u", "allowed_in": "infrared", "gruneisen_parameter": null, "slope_cm-1_per_GPa": null, "kinetic_energy_and_motion": "Ba 63%, O 33%"}, {"frequency_cm-1": 216, "symmetry": "Eu", "allowed_in": "infrared", "gruneisen_parameter": null, "slope_cm-1_per_GPa": null, "kinetic_energy_and_motion": "O 92%; stretches Ba–O"}], "bulk_modulus_GPa": 40, "percent_change_of_axes_for_1_percent_of_volume": {"a": 0.31, "c": 0.39}}, "structure": {"cell": {"a": 5.247, "c": 18.236}, "sites": [["Ba", "4c", 0, 0.5, 0], ["Ba", "4e", 0, 0, 0.1704], ["Sb", "4e", 0, 0, 0.3623], ["O", "2a", 0, 0, 0]], "relaxed_in": "r²SCAN+rVV10", "starting_structure": "a calculated one from the Materials Project"}, "ground_state": {"method": "r²SCAN+rVV10", "program": "dft", "energy_above_hull_meV_per_atom": 0, "magnetic_order": "none"}, "notes_on_the_results": {"notes": ["An imaginary frequency means that in r²SCAN+rVV10 the crystal would distort along that vibration. Moving the atoms along the vibration at 81i cm⁻¹ would lower the space group to I4mm.", "No shift counts as a value, since the structure is unstable as calculated.", "Its harmonic spectrum, by frozen waves, has a mode of 81i cm⁻¹ at Γ, so the crystal may distort at 0 K, and all of this is for the undistorted structure."]}, "run_times": {"this_property": ["r²SCAN+rVV10 relaxation in a fixed cell, 5 runs (7 atoms, 147 k-points): from 6 s (1 step) to 10 s (4 steps) on 16 vCPUs (AMD EPYC), summing to 36 s.", "r²SCAN+rVV10 finite-difference Γ-point phonons with their ground state, 3 runs (7 atoms, 100 k-points): 17 to 33 s each on 16 vCPUs (AMD EPYC), summing to 76 s.", "Together these used 30 vCPU-minutes."]}}